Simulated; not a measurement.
{"formula": "C10H7F2N3O", "space_group": "P-1", "property": "Bader charges", "method": {"name": "r²SCAN+rVV10, with Bader's analysis of the density", "program": "our DFT code", "known_error": "In our tests on over 100 crystals, our DFT code's and VASP's mean charges of an element differed by 0.01 e in the median, and by about 0.3 e at most, in perchlorates, where our DFT code's match a calculation with all the electrons."}, "notes": ["Sites are numbered by element in the order of the structure's list, and are given only where an element's atoms differ by 0.05 e or more.", "A Bader charge is not an oxidation state: in a salt it's usually smaller, and in an alloy it also counts how the atoms share the space.", "Our own script averages the atoms' charges, and gives any maximum of the density on a bond between two like atoms of a non-metal or metalloid to those atoms.", "The remaining notes are on the crystal's structure and ground state.", "In a crystal of molecules, the gap in r²SCAN+rVV10 was typically 35 to 45% narrower than by G₀W₀ in our tests."], "values": {"mean_charges_e": {"C": 0.46, "H": 0.12, "O": -1.19, "N": -0.96, "F": -0.69}, "charges_of_unlike_sites_e": {"C1": 0.5, "C2": 0.49, "C3": 0.04, "C4": 0.01, "C5": 0.32, "C6": 0.05, "C7": -0.01, "C8": 1.08, "C9": 1.04, "C10": 1.05, "H1": 0.13, "H2": 0.12, "H3": 0.09, "H4": 0.15, "H5": 0.11, "H6": 0.16, "H7": 0.12, "N1": -0.89, "N2": -1.25, "N3": -0.74}, "mean_basin_volumes_Å3": {"C": 9.2, "H": 5.7, "O": 17.3, "N": 13.9, "F": 15.1}}, "structure": {"cell": {"a": 4.65, "b": 9.672, "c": 10.361, "alpha": 77.29, "beta": 80.61, "gamma": 89.08}, "sites": [["C", "2i", 0.0635, 0.3141, 0.2605], ["C", "2i", 0.1072, 0.1647, 0.1073], ["C", "2i", 0.0961, 0.7588, 0.9619], ["C", "2i", 0.1408, 0.6025, 0.8047], ["C", "2i", 0.1654, 0.4166, 0.6599], ["C", "2i", 0.1896, 0.1973, 0.2196], ["C", "2i", 0.2169, 0.6434, 0.9167], ["C", "2i", 0.2091, 0.153, 0.6909], ["C", "2i", 0.2781, 0.4748, 0.7673], ["C", "2i", 0.3905, 0.8478, 0.435], ["H", "2i", 0.0702, 0.6026, 0.314], ["H", "2i", 0.0046, 0.1257, 0.7574], ["H", "2i", 0.1595, 0.7893, 0.0477], ["H", "2i", 0.208, 0.496, 0.5656], ["H", "2i", 0.2008, 0.8846, 0.4919], ["H", "2i", 0.3502, 0.1354, 0.2714], ["H", "2i", 0.3739, 0.5815, 0.9698], ["O", "2i", 0.4744, 0.4161, 0.8221], ["N", "2i", 0.3042, 0.2871, 0.6406], ["N", "2i", 0.3967, 0.0639, 0.6447], ["N", "2i", 0.4354, 0.7114, 0.44], ["F", "2i", 0.1467, 0.3453, 0.3692], ["F", "2i", 0.2333, 0.0541, 0.0633]], "relaxed_in": "r²SCAN+rVV10", "starting_structure": "a measured one from the Crystallography Open Database"}, "ground_state": {"method": "r²SCAN+rVV10", "program": "our DFT code", "energy_above_hull_meV_per_atom": 338, "magnetic_order": "none"}, "notes_on_the_results": {"notes": ["The remaining notes are on the crystal's structure and ground state.", "Its volume ends 9% smaller than in the measured structure from which it began. The calculation leaves out thermal and zero-point expansion."]}, "run_times": {"this_property": ["Our DFT code, r²SCAN+rVV10 single point with Bader charges (46 atoms, 90 k-points): 27 s on 16 vCPUs (AMD EPYC)."]}}